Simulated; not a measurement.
{"material": "Ce(111) on Al-ended Ti₂AlC(0001) (211 MAX structure)", "family": "metal films on conducting carbides and nitrides", "design": {"metal": "Ce(111)", "substrate": "Ti2AlC(0001):Al"}, "method": "The DFT code. r²SCAN+rVV10 with PAW at 450 eV, with spin where the film is Fe, Co, Ni or Cr. A film of four planes (six for Ga, Sb and Bi) is strained to share a cell with the ceramic's slab, usually of up to 140 atoms. PET-MAD picks the best of 16 placings, and DFT relaxes the ceramic's upper half and the film's two nearest planes, with the rest of the film rigid. Each material's crystal and surface energy were calculated once beforehand, and aren't among a design's timed runs.", "check_against_measurements": {"summary": "The work of adhesion was compared with published wetting, mostly read at second hand (Samsonov 1980, Xiao 1996, Nicholas 1998, Frage 2002, and others). Nearly all is of liquid drops, whose works were divided by 0.78, the median ratio of the liquids' measured tensions to the calculated surface energies. Only six pairs on these crystals were scored, too few for a verdict. Changes between Ag, Cu, Co and Ni on TiN were 0.89 J/m² off, against 1.68 for predicting none. The one change of substrate was 2.7 J/m² off, against a single doubtful angle for Co on ZrN, so the least change is supported only for a change of metal. On TiN and TiC, Ag, Cu, Co and Sn came out 0.5 to 1.2 J/m² too high. Pairs that reacted in the laboratory or were disputed were left out, though some are allowed here, such as Co on TiC. The angle was not scored, and the height is unchecked. Those six are all on the rock salt structure. Two that were found later, Cu on Mo₂C and Ag on Ti₂SnC, were missed by 0.1 and 0.2 J/m². The second was calculated to wet fully, so its value is just twice silver's surface energy. The other structures are unchecked, as are films of Sb, Bi and compounds.", "properties": {"work of adhesion": {"bar": "missed, with an error in a change of 1.30 J/m² where at most 0.45 was allowed, on 4 independent changes where 8 were needed", "least_change_taken_as_resolved": "1.5 J/m²"}}}, "no_result": "A structure did not settle.", "run_times": ["search of a film's placings with PET-MAD (152 atoms): 84 s on 16 vCPUs (AMD EPYC).", "r²SCAN+rVV10 relaxation of a slab, 8 runs (48 to 152 atoms): 5,220 to 7,421 s each on 16 vCPUs (AMD EPYC, Intel Xeon).", "r²SCAN+rVV10 relaxation of a slab (104 atoms): 57 s on 16 vCPUs (Intel Xeon)."]}